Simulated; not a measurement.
{"formula": "Sr4Fe4O11", "space_group": "Pnnm", "property": "effective masses", "method": {"name": "r²SCAN+U without spin–orbit coupling or phonons, as the bare bands' conductivity masses, averaged over each edge's carriers at 300 K", "program": "The DFT code and BoltzTraP2 26.3.1", "known_error": "We have no test on magnets, whose masses depend strongly on the functional and the U."}, "notes": ["A carrier's mass is the harmonic mean over directions.", "The distance to the next band is the least at one k-point, among the states within 0.1 eV of the edge.", "The moments are held in their order, which a real crystal may have lost at 300 K. Another order, even of nearly the same energy, can halve or double a heavy mass.", "These masses can depend strongly on the U, and with the same U two codes differed by a quarter in one of our tests. Real carriers in such a crystal may hop as small polarons, which are left out.", "Coordinates of k are in the reciprocal axes of the conventional cell.", "The remaining notes are on the crystal's structure and ground state.", "In our tests on oxides, the gap in r²SCAN with a U missed measured ones by 0.5 eV on average, and was about as often too wide as too narrow.", "r²SCAN+U can choose the wrong magnetic order, or give one to a crystal that really has none."], "caution": "Some of these results are doubtful; see the notes after them.", "values": {"electron_mass_mₑ": 1.0, "electron_masses_by_direction_mₑ": {"along c": 0.63, "along a": 0.89, "along b": 5.2}, "electron_density_of_states_mass_mₑ": 1.1, "effective_density_of_conduction_states_at_300_K_per_cm3": 3e+19, "conduction_bottom_at": "zone-boundary point k = (0.5, 0.5, 0.5)", "distance_to_the_next_conduction_band_of_its_spin_eV": 0.35, "hole_mass_mₑ": 1.3, "hole_masses_by_direction_mₑ": {"along c": 0.85, "along a": 1.5, "along b": 1.8}, "hole_density_of_states_mass_mₑ": 3.8, "effective_density_of_valence_states_at_300_K_per_cm3": 1.9e+20, "valence_top_at": "zone-boundary point k = (0.5, 0, 0.5)", "distance_to_the_next_valence_band_of_its_spin_eV": 0.0}, "structure": {"cell": {"a": 5.489, "b": 10.944, "c": 7.765}, "sites": [["Sr", "8h", 0.2354, 0.1274, 0.2574], ["Fe", "4g", 0.2395, 0.8672, 0], ["Fe", "4g", 0.2419, 0.3765, 0], ["O", "2a", 0, 0, 0], ["O", "2b", 0, 0, 0.5], ["O", "2c", 0, 0.5, 0], ["O", "4g", -0.0097, 0.2571, 0], ["O", "4g", 0.4768, 0.2404, 0], ["O", "8h", 0.2281, 0.3872, 0.2604]], "relaxed_in": "r²SCAN+U (U = 2.5 eV on Fe)", "starting_structure": "a calculated one from the Materials Project"}, "ground_state": {"method": "r²SCAN+U", "program": "dft", "energy_above_hull_meV_per_atom": 26, "magnetic_order": "antiferromagnetic"}, "notes_on_the_results": {"notes": ["HSE06 puts the valence top at zone-boundary point k = (0, 0.5, 0), so the holes' masses may differ from these.", "The gap of these bands, 0.27 eV, is well under HSE06's, 0.67, but HSE06 can overstate the gaps of such compounds, so either may be the nearer.", "The real crystal may be a metal, without these band edges.", "The remaining notes are on the crystal's structure and ground state.", "The crystal lies 26 meV per atom above another structure of this formula, a measured one (COD 1521171) in space group Cmmm."]}, "run_times": {"this_property": ["r²SCAN+U single point with band energies, 6 runs (38 atoms, 96 k-points, spin-polarised): from 45 s (bands at 38 k-points) to 3.0 min (bands at 320 k-points) on 16 vCPUs (AMD EPYC), summing to 14 min.", "BoltzTraP2, band interpolation and Boltzmann transport (38 atoms, 10 bands, 770 irreducible k-points): 17 s on 4 vCPUs (Intel Xeon).", "Together these used 3.7 vCPU-hours."]}}